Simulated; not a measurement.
{"formula": "Rb2Ni3S4", "space_group": "P6_3/mmc", "property": "refractive index and optical absorption", "method": {"name": "r²SCAN by independent particles, moved to HSE06's gap, without excitons, local fields, phonons or spin–orbit coupling", "program": "dft"}, "notes": ["The onsets share the error of HSE06's gap. In our tests on eight compounds of Cr, Fe, Co or Ni without moments, HSE06's gap was always wider than the measured one, by 0.5 to 2.3 eV, about as much as it lay above plain r²SCAN's.", "Coordinates of k are in the reciprocal axes of the conventional cell."], "caution": "Some of these results are doubtful; see the notes after them.", "values": {"refractive_index_at_long_wavelengths": 2.33, "electronic_permittivity": 5.44, "refractive_index_at_589_nm": 2.55, "refractive_index_at_589_nm_by_polarisation": {"across c": 2.6, "along c": 2.45}, "birefringence_at_long_wavelengths": 0.155, "birefringence_at_589_nm": 0.154, "abbe_number": null, "onset_of_direct_absorption_at_1_per_μm_eV": 2.66, "onset_above_band_gap_eV": 0.37, "onset_of_direct_absorption_at_10_per_μm_eV": 2.93, "direct_absorption_at_589_nm_per_μm": 0, "efficiency_of_an_ideal_solar_cell_0.5_μm_thick_by_direct_absorption_percent": 8.1}, "structure": {"cell": {"a": 5.794, "c": 14.404}, "sites": [["Rb", "4f", "1/3", "2/3", 0.0943], ["Ni", "6h", 0.8336, 0.6672, 0.25], ["S", "4e", 0, 0, 0.151], ["S", "4f", "1/3", "2/3", 0.65]], "relaxed_in": "r²SCAN", "starting_structure": "a guess, made by putting other elements into another crystal's structure, and relaxing or resizing it with learned potentials"}, "ground_state": {"method": "r²SCAN", "program": "dft", "energy_above_hull_meV_per_atom": 0, "magnetic_order": "none"}, "notes_on_the_results": {"notes": ["The shift to HSE06's gap, of 1.40 eV, is probably set by d or f levels. It would then be false for the other transitions, and this spectrum far from the real one.", "Every transition is moved up by 1.40 eV, which makes the least direct gap 2.57 eV, as in HSE06. The band gap in HSE06 is 2.29 eV, and without phonons nothing is absorbed between the two.", "The transition across r²SCAN's least direct gap, at a point near k = (0.24, 0.22, 0), is forbidden or nearly so: its Kane energy 2|p|²/m is under 0.01 eV. The first transition at that point whose mean Kane energy is 1 eV or more lies 1.34 eV higher.", "Some polarisation reaches 1 per μm at 2.64 eV, and at 3.30 eV all of them do, a spread of 0.66 eV. By axis, it is first reached at 3.30 eV across c and 2.64 eV along c.", "Up to 10 eV, the mean ε₂, smoothed by 0.1 eV, has 6 peaks, of which the lowest in energy and the most prominent are 2.8 at 3.0 eV, 9.4 at 3.8 eV, 6.4 at 5.9 eV and 5.5 at 6.8 eV.", "The mean index rises by 0.2742 from 656 to 486 nm, for an Abbe number of 5.7, which doesn't count, since the crystal absorbs at or near those wavelengths.", "Sunlight (AM1.5G) offers 9.2 mA/cm² above the band gap of 2.29 eV, of which a film 500 nm thick on a mirror, with no reflection at its front, absorbs 4.5 by direct transitions. With only the radiative loss of a perfect absorber with that gap, a film's efficiency would be 8.1%. That is as uncertain as the absorption near the edge.", "The shift exceeds the gap that it corrects, so the strength of the absorption near the edge is uncertain.", "The remaining notes are on the crystal's structure and ground state.", "At its size, the gap in r²SCAN is typically 20 to 40% too narrow, by our tests, and can be under half the real one."], "on_the_method": {"known_error": "In our test on pyrite, in which so large a shift was set by d levels, this method put the edge of absorption over 1 eV too high."}}, "run_times": {"this_property": ["HSE06 single point with band energies (18 atoms, 50 k-points, bands at 6 k-points): 82 s on 16 vCPUs (Intel Xeon).", "r²SCAN single point with independent-particle optics (18 atoms, 50 k-points, 204 bands, k·p interpolation between the k-points): 98 s on 4 vCPUs (Intel Xeon).", "r²SCAN single point with independent-particle optics (18 atoms, 50 k-points, 1 k-point for the optics, 57 empty bands): 23 s on 4 vCPUs (Intel Xeon).", "Together these used 30 vCPU-minutes."]}}